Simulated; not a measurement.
{"formula": "La12Ni5Al", "space_group": "Immm", "property": "plasma frequency and Fermi velocity", "method": {"name": "r²SCAN", "program": "The DFT code and BoltzTraP2 26.3.1", "known_error": "In our tests on 28 metals, its plasma frequencies missed the measured ones by 13% in the median and were mostly too high, most of all in the magnets Fe and FeSn, at 1.7 and 2.6 times the measured."}, "notes": ["BoltzTraP2 interpolated the bands from 3736 irreducible k-points. The sums over the Fermi surface are at 300 K, without spin–orbit coupling. The plasma frequency is Drude's, unscreened. All electrons are taken to have one mean free path λ, which isn't calculated. Correlations that make electrons heavier are left out."], "values": {"plasma_frequency_eV": 2.03, "rms_fermi_velocity_1e5_m_per_s": 2.31, "resistivity_times_mean_free_path_1e-16_ohm_m2": 29.5, "lowest_plasma_frequency_eV": 1.97, "highest_plasma_frequency_eV": 2.11, "resistivity_times_mean_free_path_along_best_axis_1e-16_ohm_m2": 26.9, "resistivity_times_mean_free_path_along_worst_axis_1e-16_ohm_m2": 31.3}, "structure": {"cell": {"a": 9.736, "b": 10.064, "c": 10.516}, "sites": [["La", "8l", 0, 0.1851, 0.1987], ["La", "8m", 0.3098, 0, 0.3286], ["La", "8n", 0.3092, 0.1784, 0], ["Ni", "2a", 0, 0, 0], ["Ni", "4g", 0, 0.3661, 0], ["Ni", "4j", 0.5, 0, 0.1281], ["Al", "2c", 0.5, 0.5, 0]], "relaxed_in": "r²SCAN", "starting_structure": "a calculated one from the Alexandria database"}, "ground_state": {"method": "r²SCAN", "program": "dft", "energy_above_hull_meV_per_atom": 8, "magnetic_order": "none"}, "notes_on_the_results": {"notes": ["The plasma frequency is 2.11 eV along c, 2.01 along b and 1.97 along a, with a root mean square of 2.03. On their own k-mesh, these sums have 0.85 states per eV and atom at the Fermi level.", "The resistivity times λ is 26.9 × 10⁻¹⁶ Ω m² along c, 30.7 along b and 31.3 along a, with a harmonic mean of 29.5."]}, "run_times": {"this_property": ["r²SCAN single point with band energies, 16 runs (18 atoms, 96 k-points): from 26 s (bands at 38 k-points) to 4.3 min (bands at 747 k-points) on 16 vCPUs, summing to 37 min.", "BoltzTraP2, band interpolation and Boltzmann transport, 5 runs (18 atoms): from 3 s (11 bands, 38 irreducible k-points) to 15 s (12 bands, 1,245 irreducible k-points) on 4 vCPUs (AMD EPYC), summing to 32 s.", "BoltzTraP2, band interpolation and Boltzmann transport (18 atoms, 12 bands, 3,736 irreducible k-points): 41 s on 32 vCPUs (AMD EPYC).", "Together these used 10 vCPU-hours."]}}